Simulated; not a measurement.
{"formula": "Sr3Cu3Ga", "space_group": "C2/m", "property": "plasma frequency and Fermi velocity", "method": {"name": "r²SCAN", "program": "The DFT code and BoltzTraP2 26.3.1", "known_error": "In our tests on 28 metals, its plasma frequencies missed the measured ones by 13% in the median and were mostly too high, most of all in the magnets Fe and FeSn, at 1.7 and 2.6 times the measured."}, "notes": ["BoltzTraP2 interpolated the bands from 1178 irreducible k-points. The sums over the Fermi surface are at 300 K, without spin–orbit coupling. The plasma frequency is Drude's, unscreened. All electrons are taken to have one mean free path λ, which isn't calculated. Correlations that make electrons heavier are left out."], "structure": {"cell": {"a": 11.757, "b": 4.407, "c": 15.207, "beta": 110.5}, "sites": [["Sr", "4i", 0.0272, 0, 0.387], ["Sr", "4i", 0.1032, 0, 0.9224], ["Sr", "4i", 0.2441, 0, 0.2301], ["Cu", "4i", 0.301, 0, 0.464], ["Cu", "4i", 0.4158, 0, 0.9223], ["Cu", "4i", 0.4418, 0, 0.7669], ["Ga", "4i", 0.2559, 0, 0.6104]], "relaxed_in": "r²SCAN", "starting_structure": "a calculated one from the Alexandria database"}, "values": {"plasma_frequency_eV": 2.68, "rms_fermi_velocity_1e5_m_per_s": 3.56, "resistivity_times_mean_free_path_1e-16_ohm_m2": 27.5, "lowest_plasma_frequency_eV": 1.79, "highest_plasma_frequency_eV": 3.07, "resistivity_times_mean_free_path_along_best_axis_1e-16_ohm_m2": 22.0, "resistivity_times_mean_free_path_along_worst_axis_1e-16_ohm_m2": 50.8}, "ground_state": {"method": "r²SCAN", "program": "dft", "energy_above_hull_meV_per_atom": 57, "magnetic_order": "none"}, "notes_on_the_results": {"notes": ["The plasma frequency is 3.07 eV at 12° from the normal to the ab plane, 2.99 along b and 1.79 at 12° from a, with a root mean square of 2.68. On their own k-mesh, these sums have 0.57 states per eV and atom at the Fermi level.", "The resistivity times λ is 22.0 × 10⁻¹⁶ Ω m² at 14° from the normal to the ab plane, 22.7 along b and 50.8 at 14° from a, with a harmonic mean of 27.5."]}, "run_times": {"this_property": ["r²SCAN single point with band energies, 8 runs (14 atoms, 144 k-points): from 20 s (bands at 64 k-points) to 2.5 min (bands at 481 k-points) on 16 vCPUs, summing to 8.7 min.", "BoltzTraP2, band interpolation and Boltzmann transport, 4 runs (14 atoms): from 4 s (8 bands, 64 irreducible k-points) to 8 s (9 bands, 1,178 irreducible k-points) on 4 vCPUs (AMD EPYC), summing to 20 s.", "Together these used 2.3 vCPU-hours."]}}